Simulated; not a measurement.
{"formula": "Fe2ZnGa", "space_group": "P4/mmm", "property": "electric field gradients and quadrupole couplings", "method": {"name": "r²SCAN", "program": "dft", "known_error": "In our tests on 74 crystals, none a known magnet or with a U, 83 quadrupole couplings lay typically 10% from the measured ones, but small ones can be far off, and in four salts with nearly degenerate d orbitals Fe's Mössbauer splittings were mostly 1.6 to 3 times too large."}, "notes": ["The gradients are for atoms at rest. Vzz is the tensor's principal value of largest size. A coupling is the size of eQVzz/h, for the isotope's tabulated quadrupole moment Q (Stone, IAEA, INDC(NDS)-0833, 2021).", "The gradients are those of the magnetic state, whose order, uneven filling of the orbitals or slight distortion can give a site a gradient or an asymmetry that the structure's symmetry forbids. Where it makes a site's atoms differ, the largest is given. An NQR line leaves out the hyperfine field of that order, which would split it.", "The remaining notes are on the crystal's structure and ground state.", "r²SCAN puts the magnetic metals Cr, Fe and Co too low in energy beside many of their compounds, so one that has been made can seem unstable, most of all where that element is among its competing phases.", "r²SCAN can give a metal moments that are too large, or that the real one lacks, and can choose the wrong order."], "caution": "Some of these results are doubtful; see the notes after them.", "values": {"sites": {"Fe": {"Vzz_1e21_V_per_m2": 3.98, "asymmetry": 0.31}, "Zn": {"Vzz_1e21_V_per_m2": -3.85, "asymmetry": 0.0, "isotope": "67Zn", "quadrupole_coupling_size_MHz": 11.3, "highest_NQR_line_MHz": 3.4}, "Ga": {"Vzz_1e21_V_per_m2": -3.42, "asymmetry": 0.0, "Vzz_axis": "along c", "isotope": "69Ga", "quadrupole_coupling_size_MHz": 14.1, "highest_NQR_line_MHz": 7.07}}}, "structure": {"cell": {"a": 3.666, "c": 3.802}, "sites": [["Fe", "2e", 0, 0.5, 0.5], ["Zn", "1a", 0, 0, 0], ["Ga", "1c", 0.5, 0.5, 0]], "relaxed_in": "r²SCAN", "starting_structure": "a guess, made by putting other elements into a known structure and scaling its cell"}, "ground_state": {"method": "r²SCAN", "program": "dft", "energy_above_hull_meV_per_atom": 22, "magnetic_order": "antiferromagnetic"}, "notes_on_the_results": {"notes": ["By Löwdin's projections, Ga's p orbital along the axis of Vzz holds 1.06 electrons, and the two across it 1.03 each on average. These counts move charge from anions to cations, so they compare only between sites with like neighbours, and to about 0.03 electron. In our tests an imbalance of under 0.2 electron followed the gradient poorly.", "At Fe and Zn, a coarser mesh of k-points may change the gradient by up to a quarter, or by 0.04 × 10²¹ V/m² where it is small."]}, "run_times": {"this_property": ["r²SCAN single point with electric field gradients, 2 runs (8 atoms, spin-polarised): 23 s (1,728 k-points) and 38 s (3,872 k-points) on 16 vCPUs (AMD EPYC).", "r²SCAN single point (8 atoms, 968 k-points, spin-polarised): 46 s on 4 vCPUs (AMD EPYC).", "Together these used 19 vCPU-minutes."]}}